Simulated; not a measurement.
{"formula": "Ba2ZnGa3Ge4", "space_group": "P-4m2", "property": "electric field gradients and quadrupole couplings", "method": {"name": "r²SCAN", "program": "dft", "known_error": "In our tests on 74 crystals, 83 quadrupole couplings of various elements lay typically 10% from the measured ones, and within 25% four times in five, though small ones can be far off."}, "notes": ["The gradients are for atoms at rest. Vzz is the tensor's principal value of largest size. A coupling is the size of eQVzz/h, for the isotope's tabulated quadrupole moment Q (Stone, IAEA, INDC(NDS)-0833, 2021). A site's number counts its element's sites in the structure's order."], "caution": "Some of these results are doubtful; see the notes after them.", "structure": {"cell": {"a": 4.747, "c": 10.028}, "sites": [["Ba", "2g", 0, 0.5, 0.2488], ["Zn", "1a", 0, 0, 0], ["Ga", "1b", 0.5, 0.5, 0], ["Ga", "2g", 0, 0.5, 0.6195], ["Ge", "1c", 0.5, 0.5, 0.5], ["Ge", "1d", 0, 0, 0.5], ["Ge", "2g", 0, 0.5, 0.876]], "relaxed_in": "r²SCAN", "starting_structure": "a calculated one from the Alexandria database"}, "values": {"sites": {"Ba": {"Vzz_1e21_V_per_m2": 1.38, "asymmetry": 0.11, "isotope": "137Ba", "quadrupole_coupling_size_MHz": 7.9, "highest_NQR_line_MHz": 3.96}, "Zn": {"Vzz_1e21_V_per_m2": -0.08, "asymmetry": 0.0, "isotope": "67Zn", "quadrupole_coupling_size_MHz": 0.228, "highest_NQR_line_MHz": 0.068}, "Ga1": {"Vzz_1e21_V_per_m2": -4.88, "asymmetry": 0.0, "Vzz_axis": "along c", "isotope": "69Ga", "quadrupole_coupling_size_MHz": 20.2, "highest_NQR_line_MHz": 10.1}, "Ga2": {"Vzz_1e21_V_per_m2": -1.81, "asymmetry": 0.0, "Vzz_axis": "along c (towards a neighbouring Ge)", "isotope": "69Ga", "quadrupole_coupling_size_MHz": 7.47, "highest_NQR_line_MHz": 3.74}, "Ge1": {"Vzz_1e21_V_per_m2": -10.8, "asymmetry": 0.0, "isotope": "73Ge", "quadrupole_coupling_size_MHz": 51.4, "highest_NQR_line_MHz": 8.57}, "Ge2": {"Vzz_1e21_V_per_m2": -11.0, "asymmetry": 0.0, "isotope": "73Ge", "quadrupole_coupling_size_MHz": 52.1, "highest_NQR_line_MHz": 8.68}, "Ge3": {"Vzz_1e21_V_per_m2": -4.51, "asymmetry": 0.44, "isotope": "73Ge", "quadrupole_coupling_size_MHz": 21.4, "highest_NQR_line_MHz": 3.51}}}, "ground_state": {"method": "r²SCAN", "program": "dft", "energy_above_hull_meV_per_atom": 57, "magnetic_order": "none"}, "notes_on_the_results": {"notes": ["By Löwdin's projections, Ga1's p orbital along the axis of Vzz holds 0.71 electrons, and the two across it 0.64 each on average; Ga2's p orbital along the axis of Vzz holds 0.70 electrons, and the two across it 0.68 each on average. These counts move charge from anions to cations, so they compare only between sites with like neighbours, and to about 0.03 electron. In our tests an imbalance of under 0.2 electron followed the gradient poorly.", "At Ba, Zn, Ge1, Ge2 and Ge3, a coarser mesh of k-points may change the gradient by up to a quarter, or by 0.04 × 10²¹ V/m² where it is small."]}, "run_times": {"this_property": ["r²SCAN single point with electric field gradients (10 atoms, 1,728 k-points): 25 s on 16 vCPUs (AMD EPYC).", "r²SCAN single point with electric field gradients (10 atoms, 800 k-points): 35 s on 4 vCPUs (AMD EPYC).", "r²SCAN single point (10 atoms, 384 k-points): 41 s on 4 vCPUs (AMD EPYC).", "Together these used 12 vCPU-minutes."]}}